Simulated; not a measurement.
{"formula": "Sc4InGaO", "space_group": "Cmcm", "property": "Bader charges", "method": {"name": "r²SCAN, with Bader's analysis of the density", "program": "our DFT code", "known_error": "In our tests on over 100 crystals, our DFT code's and VASP's mean charges of an element differed by 0.01 e in the median, and by about 0.3 e at most, in perchlorates, where our DFT code's match a calculation with all the electrons."}, "notes": ["Sites are numbered by element in the order of the structure's list, and are given only where an element's atoms differ by 0.05 e or more.", "A Bader charge is not an oxidation state: in a salt it's usually smaller, and in an alloy it also counts how the atoms share the space.", "Our own script averages the atoms' charges, and gives any maximum of the density on a bond between two like atoms of a non-metal or metalloid to those atoms.", "Electrons between the atoms, as in an electride, count as an atom's unless the density has a maximum there."], "caution": "The crystal's structure or ground state is in some doubt; see the notes after the results.", "structure": {"cell": {"a": 6.028, "b": 15.002, "c": 6.035}, "sites": [["Sc", "4c", 0, 0.0793, 0.25], ["Sc", "4c", 0, 0.4102, 0.25], ["Sc", "8d", 0.25, 0.25, 0], ["In", "4c", 0, 0.6068, 0.25], ["Ga", "4c", 0, 0.885, 0.25], ["O", "4c", 0, 0.2519, 0.25]], "relaxed_in": "r²SCAN", "starting_structure": "a calculated one from the Alexandria database"}, "values": {"mean_charges_e": {"Sc": 1.48, "In": -2.17, "Ga": -2.2, "O": -1.54}, "charges_of_unlike_sites_e": {"Sc1": 1.51, "Sc2": 1.5, "Sc3": 1.45}, "mean_basin_volumes_Å3": {"Sc": 12.5, "In": 38.8, "Ga": 35.5, "O": 12.1}}, "ground_state": {"method": "r²SCAN", "program": "our DFT code", "energy_above_hull_meV_per_atom": 63, "magnetic_order": "none"}, "notes_on_the_results": {"notes": ["The remaining notes are on the crystal's structure and ground state.", "The ground state's bands, in r²SCAN, touch or overlap only slightly, and that functional can close a real gap."]}, "run_times": {"this_property": ["Our DFT code, r²SCAN single point with Bader charges (14 atoms, 320 k-points): 18 s on 16 vCPUs (Intel Xeon)."]}}